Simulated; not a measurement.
{"formula": "BiAsO4", "space_group": "P2_1/c", "property": "spin–orbit splittings at the band edges", "method": {"name": "r²SCAN with spin–orbit coupling", "program": "dft", "known_error": "In our tests on 11 semiconductors with no atom heavier than tellurium, r²SCAN's split-off energies were typically 5% under the measured ones (in Carrier and Wei, arXiv:cond-mat/0403409), while its gaps are usually too narrow, and its spin splittings have had only one test against measurement (Sakano et al., arXiv:1205.3005)."}, "notes": ["The bands, and so the gap, were made self-consistent with spin–orbit coupling, with no atom moved.", "The crystal has an inversion, which with time reversal keeps every level twofold, so no band's spins are split.", "Coordinates of k are in the reciprocal axes of the conventional cell.", "The remaining notes are on the crystal's structure and ground state.", "With spin–orbit coupling a gap in r²SCAN is usually too narrow, so it needn't be nearer the real one than the gap without."], "values": {"r²SCAN_gap_without_the_coupling_eV": 3.95, "r²SCAN_gap_with_the_coupling_eV": 3.47, "valence_top_at": "zone-boundary point k = (0.5, 0, 0)", "conduction_bottom_at": "near k = (0.51, 0.49, −0.06)", "valence_spin_splitting_meV": 0, "valence_spin_splitting_coefficient_α_eV_Å": 0, "conduction_spin_splitting_meV": 0, "conduction_spin_splitting_coefficient_α_eV_Å": 0}, "structure": {"cell": {"a": 6.744, "b": 7.206, "c": 8.301, "beta": 126.66}, "sites": [["Bi", "4e", 0.1971, 0.1323, 0.2824], ["As", "4e", 0.3137, 0.6636, 0.202], ["O", "4e", 0.1347, 0.6433, 0.6124], ["O", "4e", 0.1629, 0.5035, 0.2372], ["O", "4e", 0.3599, 0.6018, 0.0267], ["O", "4e", 0.3878, 0.2076, 0.1084]], "relaxed_in": "r²SCAN", "starting_structure": "a measured one from the Crystallography Open Database"}, "ground_state": {"method": "r²SCAN", "program": "dft", "energy_above_hull_meV_per_atom": 0, "magnetic_order": "none"}, "notes_on_the_results": {"notes": ["Without the coupling, neither edge is a threefold level that lies clear of the other bands, so no split-off energy is given.", "The remaining notes are on the crystal's structure and ground state.", "Without spin–orbit coupling, a wide gap in r²SCAN of an oxide of Bi is typically within about 10% of the measured edge of absorption."]}, "run_times": {"this_property": ["r²SCAN+SOC single point with band energies (24 atoms, 36 k-points, with a search for the band edges over many further k-points): 24 s on 16 vCPUs (AMD EPYC)."]}}